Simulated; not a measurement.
{"formula": "Zn2InGa3", "space_group": "C2/m", "property": "electric field gradients and quadrupole couplings", "method": {"name": "r²SCAN", "program": "dft", "known_error": "In our tests on 74 crystals, 83 quadrupole couplings of various elements lay typically 10% from the measured ones, and within 25% four times in five, though small ones can be far off."}, "notes": ["The gradients are for atoms at rest. Vzz is the tensor's principal value of largest size. A coupling is the size of eQVzz/h, for the isotope's tabulated quadrupole moment Q (Stone, IAEA, INDC(NDS)-0833, 2021). A site's number counts its element's sites in the structure's order.", "Spin–orbit coupling is left out, which can move the gradients at and beside In. In our tests it moved some heavy elements' by next to nothing, and Bi's in Bi₂Se₃ by over half."], "caution": "Some of these results are doubtful; see the notes after them.", "structure": {"cell": {"a": 13.114, "b": 4.201, "c": 9.239, "beta": 112.1}, "sites": [["Zn", "4i", -0.0056, 0, 0.3635], ["Zn", "4i", 0.357, 0, 0.9242], ["In", "4i", 0.3616, 0, 0.4397], ["Ga", "4i", 0.1478, 0, 0.2391], ["Ga", "4i", 0.1617, 0, 0.9227], ["Ga", "4i", 0.502, 0, 0.2077]], "relaxed_in": "r²SCAN", "starting_structure": "a calculated one from the Alexandria database"}, "values": {"sites": {"Zn1": {"Vzz_1e21_V_per_m2": -2.54, "asymmetry": 0.81, "isotope": "67Zn", "quadrupole_coupling_size_MHz": 7.49, "highest_NQR_line_MHz": 2.04}, "Zn2": {"Vzz_1e21_V_per_m2": 2.71, "asymmetry": 0.01, "isotope": "67Zn", "quadrupole_coupling_size_MHz": 8.01, "highest_NQR_line_MHz": 2.4}, "In": {"Vzz_1e21_V_per_m2": -12.1, "asymmetry": 0.61, "isotope": "115In", "quadrupole_coupling_size_MHz": 226, "highest_NQR_line_MHz": 36.5}, "Ga1": {"Vzz_1e21_V_per_m2": -1.88, "asymmetry": 0.88, "Vzz_axis": "along b", "isotope": "69Ga", "quadrupole_coupling_size_MHz": 7.77, "highest_NQR_line_MHz": 4.36}, "Ga2": {"Vzz_1e21_V_per_m2": -1.18, "asymmetry": 0.44, "Vzz_axis": "towards a neighbouring Zn", "isotope": "69Ga", "quadrupole_coupling_size_MHz": 4.87, "highest_NQR_line_MHz": 2.52}, "Ga3": {"Vzz_1e21_V_per_m2": 1.59, "asymmetry": 0.09, "Vzz_axis": "at 46° to its shortest bond (to Zn)", "isotope": "69Ga", "quadrupole_coupling_size_MHz": 6.58, "highest_NQR_line_MHz": 3.3}}}, "ground_state": {"method": "r²SCAN", "program": "dft", "energy_above_hull_meV_per_atom": 62, "magnetic_order": "none"}, "notes_on_the_results": {"notes": ["At Ga1, a coarser mesh of k-points changes the gradient by 8%.", "At Ga2, a coarser mesh of k-points changes the gradient by 9%.", "At Ga3, a coarser mesh of k-points changes the gradient by 10%.", "By Löwdin's projections, Ga1's p orbital along the axis of Vzz holds 0.78 electrons, and the two across it 0.74 each on average; Ga2's p orbital along the axis of Vzz holds 0.76 electrons, and the two across it 0.73 each on average; Ga3's p orbital along the axis of Vzz holds 0.77 electrons, and the two across it 0.86 each on average. These counts move charge from anions to cations, so they compare only between sites with like neighbours, and to about 0.03 electron. In our tests an imbalance of under 0.2 electron followed the gradient poorly.", "At Zn1, Zn2 and In, a coarser mesh of k-points may change the gradient by up to a quarter, or by 0.04 × 10²¹ V/m² where it is small.", "Where the asymmetry is near 1, Vzz's sign and axis say little.", "The remaining notes are on the crystal's structure and ground state.", "The crystal's relaxation moved far from the starting structure."]}, "run_times": {"this_property": ["r²SCAN single point with electric field gradients, 2 runs (12 atoms): 18 s (441 k-points) and 33 s (864 k-points) on 16 vCPUs (AMD EPYC).", "r²SCAN single point (12 atoms, 441 k-points): 25 s on 16 vCPUs (AMD EPYC).", "Together these used 20 vCPU-minutes."]}}